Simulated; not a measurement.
{"formula": "C7H10N2O6", "space_group": "P2_1", "property": "Bader charges", "method": {"name": "r²SCAN+rVV10, with Bader's analysis of the density", "program": "our DFT code", "known_error": "In our tests on over 100 crystals, our DFT code's and VASP's mean charges of an element differed by 0.01 e in the median, and by about 0.3 e at most, in perchlorates, where our DFT code's match a calculation with all the electrons."}, "notes": ["Sites are numbered by element in the order of the structure's list, and are given only where an element's atoms differ by 0.05 e or more.", "A Bader charge is not an oxidation state: in a salt it's usually smaller, and in an alloy it also counts how the atoms share the space.", "Our own script averages the atoms' charges, and gives any maximum of the density on a bond between two like atoms of a non-metal or metalloid to those atoms.", "The remaining notes are on the crystal's structure and ground state.", "In a crystal of molecules, the gap in r²SCAN+rVV10 was typically 35 to 45% narrower than by G₀W₀ in our tests."], "structure": {"cell": {"a": 7.554, "b": 6.656, "c": 8.882, "beta": 102.47}, "sites": [["C", "2a", 0.0229, 0, 0.2094], ["C", "2a", 0.0697, 0.3015, 0.7632], ["C", "2a", 0.2009, 0.9551, 0.161], ["C", "2a", 0.2492, 0.3492, 0.7209], ["C", "2a", 0.317, 0.8628, 0.673], ["C", "2a", 0.4108, 0.4808, 0.33], ["C", "2a", 0.4319, 0.4846, 0.1818], ["H", "2a", 0.0201, 0.1749, 0.561], ["H", "2a", 0.0644, 0.5794, 0.887], ["H", "2a", 0.0962, 0.2169, 0.8719], ["H", "2a", 0.1744, 0.1603, 0.3711], ["H", "2a", 0.1811, 0.8044, 0.6376], ["H", "2a", 0.2976, 0.5247, 0.378], ["H", "2a", 0.3374, 0.8947, 0.9111], ["H", "2a", 0.3427, 0.5346, 0.0776], ["H", "2a", 0.4019, 0.8962, 0.4649], ["H", "2a", 0.489, 0.4585, 0.7951], ["O", "2a", 0.0485, 0.1184, 0.3445], ["O", "2a", 0.0419, 0.6894, 0.3541], ["O", "2a", 0.1913, 0.881, 0.0307], ["O", "2a", 0.2744, 0.3149, 0.5921], ["O", "2a", 0.3451, -0.0008, 0.2585], ["O", "2a", 0.3688, 0.4312, 0.8327], ["N", "2a", 0.3981, 0.9104, 0.817], ["N", "2a", 0.4319, 0.9028, 0.5827]], "relaxed_in": "r²SCAN+rVV10", "starting_structure": "a measured one from the Crystallography Open Database"}, "values": {"mean_charges_e": {"C": 0.92, "H": 0.37, "O": -1.24, "N": -1.35}, "charges_of_unlike_sites_e": {"C1": 0.52, "C2": 0.55, "C3": 1.74, "C4": 1.69, "C5": 1.1, "C6": 0.41, "C7": 0.41, "H1": 0.62, "H2": 0.08, "H3": 0.07, "H4": 0.62, "H5": 0.22, "H6": 0.19, "H7": 0.56, "H8": 0.16, "H9": 0.54, "H10": 0.66, "O1": -1.18, "O2": -1.18, "O3": -1.28, "O4": -1.25, "O5": -1.27, "O6": -1.26}, "mean_basin_volumes_Å3": {"C": 7.3, "H": 3.7, "O": 16.2, "N": 13.6}}, "ground_state": {"method": "r²SCAN+rVV10", "program": "our DFT code", "energy_above_hull_meV_per_atom": 189, "magnetic_order": "none"}, "notes_on_the_results": {"notes": ["The basins leave out 2% of the cell, where the density is under 0.001 electrons per bohr³."]}, "run_times": {"this_property": ["Our DFT code, r²SCAN+rVV10 single point with Bader charges (50 atoms, 90 k-points): 50 s on 16 vCPUs (Intel Xeon)."]}}